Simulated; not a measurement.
{"formula": "K2CeBiSe4", "space_group": "P2/m", "property": "effective masses", "method": {"name": "r²SCAN+rVV10 without spin–orbit coupling or phonons, as the bare bands' conductivity masses, averaged over each edge's carriers at 300 K", "program": "The DFT code and BoltzTraP2 26.3.1", "known_error": "We have no test on magnets or on bands as narrow as its holes', whose masses depend strongly on the functional, and whose real carriers often hop as small polarons."}, "notes": ["A carrier's mass is the harmonic mean over directions.", "The distance to the next band is the least at one k-point, among the states within 0.1 eV of the edge.", "Spin–orbit coupling on its heavy atoms can change the masses markedly.", "The moments are held in their order, which a real crystal may have lost at 300 K. Another order, even of nearly the same energy, can halve or double a heavy mass.", "Values are capped at 50 mₑ. A heavier mass is only rough, and the interpolation's noise can make it far too light.", "The remaining notes are on the crystal's structure and ground state.", "r²SCAN leaves the 4f electron of trivalent Ce at the Fermi level, which can make an insulator a metal. A partly filled 4f shell has several states in r²SCAN, and a calculation can end in one that is up to 0.1 eV per atom above the lowest.", "The ground state leaves out spin–orbit coupling, which may narrow or close its gap.", "Beside the open 4f shell of trivalent Ce, Eu or Yb, the gap in r²SCAN+rVV10 usually opens at the 4f levels, and was 4 to 8 times too narrow in our tests on five oxides.", "r²SCAN+rVV10 can choose the wrong magnetic order, or give one to a crystal that really has none."], "caution": "Some of these results are doubtful; see the notes after them.", "structure": {"cell": {"a": 7.475, "b": 4.317, "c": 7.971, "beta": 108.2}, "sites": [["K", "1a", 0, 0, 0], ["K", "1e", 0.5, 0.5, 0], ["Ce", "1f", 0, 0.5, 0.5], ["Bi", "1g", 0.5, 0, 0.5], ["Se", "2m", 0.2403, 0, 0.7149], ["Se", "2n", 0.2635, 0.5, 0.2849]], "relaxed_in": "r²SCAN+rVV10", "starting_structure": "a calculated one from the Alexandria database"}, "values": {"electron_mass_mₑ": 0.42, "electron_masses_by_direction_mₑ": {"along b": 0.2, "at 4° from the normal to the bc plane": 0.65, "at 4° from c": 1.5}, "electron_density_of_states_mass_mₑ": 0.67, "effective_density_of_conduction_states_at_300_K_per_cm3": 1.4e+19, "distance_to_the_next_conduction_band_of_its_spin_eV": 0.28, "hole_mass_mₑ": "over 50", "hole_masses_by_direction_mₑ": {"along b": "over 50", "along a": "over 50", "normal to the ab plane": "over 50"}, "hole_density_of_states_mass_mₑ": 27, "effective_density_of_valence_states_at_300_K_per_cm3": 3.6e+21, "distance_to_the_next_valence_band_of_its_spin_eV": 1.47}, "ground_state": {"method": "r²SCAN+rVV10", "program": "dft", "energy_above_hull_meV_per_atom": 1, "magnetic_order": "antiferromagnetic", "kind_of_order_is_decided_in_this_method": false}, "notes_on_the_results": {"notes": ["Holes: 650 mₑ along b, 990 along a and 21000 normal to the ab plane, with a harmonic mean of 1200. Their density-of-states mass, with all bands and valleys, is 27.3 mₑ. At the edge's own wavevector, the next band of its spin lies 1.50 eV lower. Among the states within 0.1 eV of the edge, that vertical distance falls to about 1.47 eV.", "The gap of these bands, 0.71 eV, is well under HSE06's, 2.47, so a light band's mass is probably too light.", "The conduction band may be cerium's 4f, which r²SCAN misplaces.", "The magnetic cell is twice as large as the crystal's primitive cell. That folds the bands, so the next band can be the same one, brought from another wavevector.", "The remaining notes are on the crystal's structure and ground state.", "The magnetic order is undecided, since the states that were compared may fill their orbitals differently."]}, "run_times": {"this_property": ["r²SCAN+rVV10 single point with band energies, 7 runs (16 atoms, 84 k-points, spin-polarised): from 1.9 min (bands at 1 k-point) to 5.0 min (bands at 320 k-points) on 16 vCPUs, summing to 26 min.", "BoltzTraP2, band interpolation and Boltzmann transport (16 atoms, 10 bands, 716 irreducible k-points): 31 s on 4 vCPUs (AMD EPYC).", "Together these used 7.0 vCPU-hours."]}}